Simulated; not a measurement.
{"formula": "Y3Ni7B2", "space_group": "P6_3/mmc", "property": "vacancy", "of": {"defect": "B vacancy", "site": ["B", "2b", 0, 0, 0.25], "charge": 0}, "method": {"name": "r²SCAN supercell, relaxed in a fixed cell", "program": "dft", "known_error": "In 25 pure metals the vacancy's energy was 0.3 eV from the measured one on average and up to 1.1 eV off; no alloy or metallic compound was checked, and of magnetic compounds only two oxides, whose O vacancies were 0.3 and 0.9 eV too high."}, "notes": ["It is in a supercell of 96 atoms that repeats every 10.1 Å.", "In the compound the chemical potential of B is at most its element's, and wherever it is lower, the vacancy costs less by as much.", "An element's sites are numbered in the order in which the structure lists them."], "structure": {"cell": {"a": 5.06, "c": 14.189}, "sites": [["Y", "2c", "1/3", "2/3", 0.25], ["Y", "4f", "1/3", "2/3", 0.0318], ["Ni", "2a", 0, 0, 0], ["Ni", "12k", 0.1652, 0.3304, 0.6498], ["B", "2b", 0, 0, 0.25], ["B", "2d", "1/3", "2/3", 0.75]], "relaxed_in": "r²SCAN", "starting_structure": "a calculated one from the Materials Project"}, "values": {"formation_energy_with_its_atom_put_in_its_element_eV": 1.12, "the_same_with_no_atom_moved_eV": 1.33, "element_as": "α-rhombohedral B (space group R-3m)", "change_of_net_moment_muB": 0.0}, "ground_state": {"method": "r²SCAN", "program": "dft", "energy_above_hull_meV_per_atom": 0, "magnetic_order": "none"}, "notes_on_the_results": {"notes": ["Of the sites that DFT relaxed, the cheapest is B1.", "Relaxing moves the nearest atoms: 6 Ni by 0.03 Å outwards.", "A learned potential (PET-OMat) gave DFT its first guesses, and found no other low minimum by pushing the atoms around this vacancy. Also relaxed: B2, 0.57 eV higher (its largest move is B's 0.11 Å). That comparison is only on the relaxation's coarser k-points."]}, "run_times": {"this_property": ["The learned potential PET-OMat, relaxations of a supercell with a vacancy (95 atoms, 2 defect positions): 42 s on 16 vCPUs (AMD EPYC).", "r²SCAN relaxation in a fixed cell, 3 runs (18 k-points, 4 steps): from 68 s (95 atoms) to 1.8 min (96 atoms) on 16 vCPUs (Intel Xeon), summing to 4.2 min.", "r²SCAN single point, 8 runs: from 25 s (24 atoms, 576 k-points) to 3.4 min (95 atoms, 18 k-points, spin-polarised) on 16 vCPUs (Intel Xeon), summing to 17 min.", "r²SCAN single point (24 atoms, 72 k-points): 17 s on 4 vCPUs (Intel Xeon).", "Together these used 5.8 vCPU-hours.", "Its runs, timed or not, include those on the perfect crystal, but not any shared ones behind its element's energy."]}}